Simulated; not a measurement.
{"formula": "MgZn2S3", "space_group": "Cmc2_1", "property": "surface energy and band edges", "of": {"face": "(0 1 0)", "termination": "MgZn2S3, with MgZn2S3 at 1.12 Å beneath it as cut"}, "method": {"name": "r²SCAN on a slab, with HSE06 for the band edges that are marked so", "program": "dft", "known_error": "In our tests on ten faces, ionisation energies were on average 0.4 eV off in HSE06 and 0.8 in r²SCAN, and up to 1.1 and 1.7 too low (MgO), and seven faces' affinities 0.3 and 0.4 eV off on average, and up to 0.9 and 1.2; the surface energy is untested."}, "notes": ["The band edges are the crystal's own, and leave out the face's states in the gap.", "The cut breaks 5.4 Zn–S (2.34 Å) and 2.7 Mg–S (2.45 Å) bonds per nm², for the two new faces together.", "The slab is bare and stoichiometric. A learned potential (PET-OMat) chose its cut and starting positions, from which r²SCAN relaxed it, with its middle held. A reconstruction may have been missed.", "The remaining notes are on the crystal's structure and ground state.", "The gap in r²SCAN is typically 20 to 30% too narrow, by our tests."], "structure": {"cell": {"a": 11.644, "b": 6.723, "c": 6.317}, "sites": [["Mg", "4a", 0, 0.1704, 0], ["Zn", "8b", 0.1686, 0.3349, 0.4986], ["S", "4a", 0, 0.1779, 0.6125], ["S", "8b", 0.1726, 0.3394, 0.1278]], "relaxed_in": "r²SCAN", "starting_structure": "a calculated one from the Alexandria database", "slab": {"atoms": 72, "thickness_A": 20.2, "surface_cell": {"a": 6.32, "b": 11.64, "gamma": 90.0}}}, "values": {"surface_energy_J_per_m2": 0.54, "ionisation_energy_eV": 6.48, "electron_affinity_eV": 3.24, "ionisation_energy_hse06_eV": 6.93, "electron_affinity_hse06_eV": 3.09, "gap_at_face_eV": 3.13, "filled_surface_states_above_valence_top_eV": 0.12, "tensile_surface_stress_averaged_over_directions_N_per_m": 0.0, "outer_atoms_move_out_from_slab_middle_A": {"S": 0.13, "Mg": -0.41, "Zn": -0.54}}, "ground_state": {"method": "r²SCAN", "program": "dft", "energy_above_hull_meV_per_atom": 17, "magnetic_order": "none"}, "run_times": {"this_property": ["The learned potential PET-OMat, first guess at the structure, which DFT may not use (12 atoms): 14 s on 4 vCPUs (AMD EPYC).", "The learned potential PET-OMat, screening and relaxations of candidate slabs, 3 runs (at most 128 atoms): from 39 s (1 face) to 3.7 min (12 faces) on 16 vCPUs, summing to 5.3 min.", "r²SCAN relaxation in a fixed cell (24 atoms, 9 k-points, cell with vacuum, 4 steps): 38 s on 4 vCPUs (Intel Xeon 6975P-C).", "r²SCAN single point, 4 runs: from 8 s (12 atoms, 64 k-points) to 18 s (12 atoms, 60 k-points) on 4 vCPUs, summing to 57 s.", "r²SCAN relaxation in a fixed cell, 7 runs (cell with vacuum): from 18 s (24 atoms, 9 k-points, 4 steps) to 44 s (72 atoms, 6 k-points, 5 steps) on 16 vCPUs (Intel Xeon), summing to 3.5 min.", "r²SCAN single point, 6 runs (cell with vacuum): from 9 s (24 atoms, 4 k-points) to 67 s (48 atoms, 4 k-points) on 4 vCPUs, summing to 2.6 min.", "r²SCAN single point, 6 runs (cell with vacuum): from 16 s (36 atoms, 12 k-points) to 44 s (72 atoms, 8 k-points) on 16 vCPUs (Intel Xeon), summing to 3.1 min.", "r²SCAN single point with band energies, 4 runs (cell with vacuum): from 40 s (36 atoms, 12 k-points, bands at 16 k-points) to 88 s (72 atoms, 8 k-points, bands at 14 k-points) on 16 vCPUs (Intel Xeon), summing to 3.8 min.", "r²SCAN single point with band energies, 2 runs (12 atoms, bands at 1 k-point): 9 s (3×3×3 k-mesh) and 11 s (36 k-points) on 4 vCPUs (Intel Xeon).", "HSE06 single point (12 atoms, 3×3×3 k-mesh): 10 s on 16 vCPUs (AMD EPYC).", "HSE06 single point, 4 runs (4 k-points, cell with vacuum): from 14 s (24 atoms) to 1.8 min (48 atoms) on 16 vCPUs, summing to 2.8 min.", "Together these used 5.3 vCPU-hours.", "These runs were for 4 cuts of its faces together."]}}